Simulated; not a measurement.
{"formula": "SrCa8Bi6", "space_group": "R-3", "property": "band gap under pressure", "method": {"name": "r²SCAN+rVV10, from cells of slightly less and more volume with the shape and atoms relaxed, at 0 K", "program": "dft", "known_error": "In our tests of r²SCAN on nine mostly stiff crystals without moments, the gap's dE/d ln V was on average 1.0 eV from the measured one and its dE/dP 7 meV per GPa, though a soft crystal's error per GPa can be many times that."}, "notes": ["The slopes leave out spin–orbit coupling, which can change them.", "The remaining notes are on the crystal's structure and ground state.", "Without spin–orbit coupling, the gap in r²SCAN+rVV10 of a compound of Pb, Bi or Po can be far wider than the real one, as it is in PbTe and Bi₂Te₃.", "With spin–orbit coupling a gap in r²SCAN+rVV10 is usually too narrow, so it needn't be nearer the real one than the gap without."], "caution": "Some of these results are doubtful; see the notes after them.", "structure": {"cell": {"a": 8.983, "c": 23.158}, "sites": [["Sr", "3a", 0, 0, 0], ["Ca", "6c", 0, 0, 0.3331], ["Ca", "18f", 0.0012, 0.3319, 0.1153], ["Bi", "18f", 0.0009, 0.3382, 0.9248]], "relaxed_in": "r²SCAN+rVV10", "starting_structure": "a calculated one from the Open Quantum Materials Database"}, "values": {"gap_slope_with_pressure_meV_per_GPa": null, "gap_slope_with_log_volume_eV": null, "least_direct_gap_slope_with_log_volume_eV": -0.34, "hydrostatic_bulk_modulus_GPa": 29.2}, "ground_state": {"method": "r²SCAN+rVV10", "program": "dft", "energy_above_hull_meV_per_atom": 22, "band_gap_eV": 1.24, "band_gap_with_spin_orbit_eV": 0.97, "magnetic_order": "none"}, "notes_on_the_results": {"notes": ["With 2% less and more volume (steps of 0.02 in ln V), and the shape and atoms relaxed, the pressure changes by +0.59 and −0.57 GPa, which is a bulk modulus of 29.2 GPa. Each 1% of volume changes a by 0.12% and c by 0.76%.", "The r²SCAN+rVV10 gap changes by −61 meV when squeezed and by +23 meV when stretched. Those make no single slope, as the bottom of the conduction bands moves to another k-point when stretched. The squeezed side alone gives a dE/d ln V of 3.04 eV and the stretched side 1.13, and neither counts as a result.", "The least direct gap changes by +5 meV when squeezed and by −9 meV when stretched, so its dE/d ln V is −0.34 eV and its dE/dP is 11.8 meV per GPa. The two sides differ, so that slope is rough.", "A slope of under 1 eV in the volume is within the method's error, so even its sign is unsure."]}, "run_times": {"this_property": ["r²SCAN+rVV10 relaxation in a fixed cell, 7 runs (15 atoms, 98 k-points): from 11 s (2 steps) to 20 s (3 steps) on 16 vCPUs (AMD EPYC), summing to 1.8 min.", "r²SCAN+rVV10 single point with band energies, 3 runs (15 atoms, 16 k-points): from 10 s (bands at 31 k-points) to 15 s (bands at 30 k-points) on 16 vCPUs (AMD EPYC), summing to 36 s.", "Together these used 38 vCPU-minutes."]}}